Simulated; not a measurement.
{"fragment": "CH3C(CH)NCHCH", "formula": "C5H6N", "face": "NiSi(010)", "about": "Part of a network of reactions for the thermal atomic layer deposition of NiSi on itself. The slab was cut from the crystal at rev-vdW-DF2's lattice (a = 5.156, b = 3.364, c = 5.600 Å), and is 6.7 Å thick, with its lowest 40% of atoms held and Ni and Si outermost. In rev-vdW-DF2 its surface energy is 16% above that of the lowest face that was tried, (111), at chemical potentials midway between those of the film's equilibria with its two neighbouring solids. In rev-vdW-DF2's tests of this slab with Cl, CO and an adatom, a finer k-mesh than the energies' moved an energy of adsorption by up to 0.01 eV (0.9%), a wider cell (where the site was the same) by 0.05 eV (3.9%), and more held layers by 0.03 eV (2.3%), where the percentages are of those energies' mean size. Large adsorbates in the wide cell also shift the top atoms sideways, by up to 0.5 Å, which those tests don't cover. ", "method": "Plane-wave PAW DFT. rev-vdW-DF2 made the structures and vibrations, from starts that learned potentials proposed, and r²SCAN+rVV10, optB88-vdW and RPBE are single points on those structures. optB88-vdW is close kin to rev-vdW-DF2, so their agreement shows little, and RPBE has no dispersion, so it binds large fragments too weakly. A star marks what is adsorbed. Each fragment is alone in its cell on a clean face, where a film that grows is crowded and rough. Energies are electronic, with no zero-point energy unless they say so. The slab is Ni40Si40, with its lowest 32 atoms held, in a cell of 1.16 nm² by 25 Å, with a dipole correction. Its k-mesh is 2×2 shifted for structures and 3×3 shifted for energies, which are extrapolated from a Gaussian smearing of 0.2 eV. Each energy had a search for lower electronic states. rev-vdW-DF2's also tested for a magnet, and the other methods have spin only where it found one. Free molecules and solids were relaxed in rev-vdW-DF2 too, in cells and meshes of their own, and each method has one cutoff for them and the slab. Atoms count as bonded within 1.22 times the sum of their covalent radii plus 0.1 Å, and hollows of different stacking aren't told apart. Wavenumbers are with the slab held still, so by the reduced mass the stretch of a bond to one of its atoms is too low, by up to about half where that atom is much the lighter.", "search": "The learned potential PET-MAD relaxed 112 starts, which were made by docking it at random sites. It then tried 96 changes to the lowest. Another learned potential relaxed 144 more starts. DFT relaxed 5 of the proposed structures.", "known_errors": ["Against 9 binding energies of H, O and small molecules on Ru, Rh and Ir, derived from measurements, the mean absolute error was 0.33 eV (29% of the mean size) in rev-vdW-DF2, 0.49 (43%) in r²SCAN+rVV10, 0.33 (29%) in optB88-vdW and 0.29 (25%) in RPBE. In rev-vdW-DF2, all of them were too strong. RPBE's error is mostly that of NH₃ and two alkanes, which it binds too weakly or not at all. In rev-vdW-DF2, 7 differences between them of over 0.2 eV (0.61 on average) were 25% off, and 100% had the right sign. So rev-vdW-DF2 missed our pass mark (0.2 eV and 25%, with differences under 50% off and 85% right in sign). Trends between faces are barely tested. No measured case had a halogen, a precursor or a large ligand, or was on Mo or a compound.", "A random 75 early fragments were searched again, about three times as hard and from another seed. In rev-vdW-DF2 that found a state over 0.1 eV lower (3% of a mean formation energy) in 6 of them, by at most 0.8 eV. The larger ones among them had had about 50 to 65 starts on PET-MAD, where later ones have 112."], "first_starts_that_became_something_else_on_PET-MAD": {"cyclo[C(CH3)CHN(CHCH)]*": 2, "cyclo[C(CH3)CHCHCHN]*": 2, "CH3C(CH2)NCHC*": 1, "CH3C(CH)NCCH* + H*": 1}, "formation_energy_eV": {"reaction": "5 CH4(g) + NH3(g) → CH3C(CH)NCHCH* + 8.5 H2(g)", "rev-vdW-DF2": 4.38, "r²SCAN+rVV10": 4.76, "optB88-vdW": 4.25, "RPBE": 6.2, "range": "1.95 eV, 40% of their mean size (0.51 eV without RPBE)", "signs": "agree"}, "in_rev-vdW-DF2": {"bonded": "C to 1 Si (×2); N to 1 Si", "bonds_to_the_slab_Å": {"C1–Si(s)": [1.86], "N5–Si(s)": [1.81], "C7–Si(s)": [1.86]}, "own_bonds_Å": {"C1–C3": 1.36, "C3–N5": 1.39, "N5–C6": 1.41, "C6–C7": 1.36, "C6–C9": 1.5}, "bader_charge_e": -2.07, "bader_charges_e": {"C1": -0.75, "C3": 0.36, "N5": -1.45, "C6": 0.34, "C7": -0.75, "C9": 0.03}, "work_function_eV": {"clean": 5.01, "with_it": 4.29}, "largest_move_of_a_slab_atom_Å": 0.13, "poses_and_their_eV_above_it_on_the_structures_mesh": [["C to 1 Si (×2); N to 1 Si", 0.0], ["C to 1 Ni and 1 Si; N to 1 Si; C to 1 Si", 0.02], ["C to 1 Si (×2); N to 1 Si", 0.03], ["C to 1 Ni and 1 Si (×2); C to 1 Ni; N to 1 Si", 0.09]], "structure_Å": "C1 0.00 0.00 1.84; H2 0.11 0.83 2.54; C3 -0.43 -1.17 2.39; H4 -0.58 -1.23 3.47; N5 -0.66 -2.34 1.68; C6 -0.62 -3.59 2.35; C7 -0.20 -4.72 1.70; H8 -0.24 -5.65 2.28; C9 -1.07 -3.62 3.78; H10 -0.34 -3.15 4.46; H11 -1.19 -4.67 4.11; H12 -2.03 -3.10 3.91; Si(s) 0.64 0.31 0.12; Si(s) -1.36 -2.23 0.01; Si(s) 0.63 -4.76 0.04"}, "run_times": ["a search for a fragment's poses with the learned potential PET-MAD (92 atoms): 1,042 s on 16 vCPUs (Intel Xeon).", "relaxations with a learned potential, and not DFT (92 atoms): 35 s on one shared H100.", "rev-vdW-DF2 relaxation of a slab, 6 runs (80 to 92 atoms): 40 to 383 s each on 16 vCPUs (AMD EPYC, Intel Xeon).", "rev-vdW-DF2 single point on a slab, with a search for lower electronic states, 4 runs (80 to 92 atoms): 38 to 545 s each on 16 vCPUs (AMD EPYC, Intel Xeon).", "r²SCAN+rVV10 single point on a slab, with a search for lower electronic states, 2 runs (80 to 92 atoms): 242 to 477 s each on 16 vCPUs (AMD EPYC, Intel Xeon).", "optB88-vdW single point on a slab, with a search for lower electronic states, 2 runs (80 to 92 atoms): 35 to 134 s each on 16 vCPUs (AMD EPYC, Intel Xeon).", "RPBE single point on a slab, with a search for lower electronic states, 2 runs (80 to 92 atoms): 28 to 72 s each on 16 vCPUs (AMD EPYC, Intel Xeon).", "rev-vdW-DF2 force constants of an adsorbate by finite differences in the DFT code, 2 runs (92 atoms): 618 to 764 s each on 16 vCPUs (AMD EPYC)."]}